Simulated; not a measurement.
{"formula": "BaLu2CoO5", "space_group": "Pnma", "property": "orbital make-up of the electronic states", "method": {"name": "r²SCAN+U (U = 2.3 eV on Co), with Löwdin's projections of the states", "program": "our DFT code", "known_error": "In our tests on eleven compounds of Cr to Ni, VASP's U, which acts on other orbitals than our DFT code's, gave the d states 1 to 9 points more of the valence edge, in one made the lowest empty state another band's, and moved the d states' centre up by up to 0.4 eV and the anion's p down by up to 0.6 in the five where those were compared, while another choice of orbitals often changes a share by 10 to 60% of itself."}, "notes": ["Our DFT code projects the states on free atoms' orbitals, made orthogonal by Löwdin's method, and our own script averages over energy, so counts and shares are approximate.", "A shell's centre is the mean energy of the middle 80% of its filled states, over all its element's atoms, and its marks are the means around their 10% and 90% points. Its count includes its share of the bonds, so a formally empty shell has one too.", "What a shell has below the lowest energy that is counted, as in the 2s bands of N, O and F, is left out, so its count can be short.", "Energies are from the valence-band top, and states are counted down to −12 eV, or −17 for Ba 5p. A shell may have gaps between its marks, so its centre is a mean and needn't be a level. Weight in a distant band can pull a mark far out, and the centre too.", "The U lowers the filled states of the shell that it acts on and raises the empty ones, so these figures depend on its size.", "The shares of the highest filled and the lowest empty state are means over any states that are degenerate with them. Those within 0.3 eV can differ, since a flatter band nearby can outweigh that state.", "The rest of the states lies in shells that aren't named, such as most elements' outer s, or in no orbital, as between the atoms. Most metals' empty p shells aren't projected on, so their neighbours' counts and shares take in part of that weight.", "The empty d shell of Ba is projected on for the shares, and not for the counts.", "The d shells of Ba and Lu are wide enough to take in part of the neighbours' states, so their weight in the filled states can be too high.", "r²SCAN puts Lu's filled 4f levels too high, so their centre is too shallow, and their share of the highest filled states can be too high.", "These states are calculated without spin–orbit coupling, which would split Ba 5p and Lu 4f.", "The remaining notes are on the crystal's structure and ground state.", "In our tests on oxides, the gap in r²SCAN with a U missed measured ones by 0.5 eV on average, and was about as often too wide as too narrow.", "r²SCAN+U can choose the wrong magnetic order, or give one to a crystal that really has none."], "caution": "The crystal's structure or ground state is in some doubt; see the notes after the results.", "structure": {"cell": {"a": 12.117, "b": 5.647, "c": 6.972}, "sites": [["Ba", "4c", 0.0999, 0.25, 0.0801], ["Lu", "4c", 0.2081, 0.25, 0.6217], ["Lu", "4c", 0.4257, 0.25, 0.9021], ["Co", "4c", 0.347, 0.25, 0.3073], ["O", "4c", 0.3968, 0.25, 0.5801], ["O", "8d", 0.0654, 0.5013, 0.6652], ["O", "8d", 0.2248, 0.5005, 0.3643]], "relaxed_in": "r²SCAN+U (U = 2.3 eV on Co)", "starting_structure": "a calculated one from the Materials Project"}, "values": {"filled_shells": {"Ba 5p": {"electrons_per_atom": 5.8, "centre_eV": -11.57, "lower_mark_eV": -11.8, "upper_mark_eV": -10.4}, "Lu 5d": {"electrons_per_atom": 1.3, "centre_eV": -3.35, "lower_mark_eV": -5.4, "upper_mark_eV": -1.5}, "Lu 4f": {"electrons_per_atom": 14.0, "centre_eV": -2.49, "lower_mark_eV": -2.9, "upper_mark_eV": -2.0}, "Co 3d": {"electrons_per_atom": 7.2, "centre_eV": -2.97, "lower_mark_eV": -5.2, "upper_mark_eV": -0.3}, "O 2p": {"electrons_per_atom": 5.1, "centre_eV": -2.65, "lower_mark_eV": -4.6, "upper_mark_eV": -0.9}}, "shares_within_0.3_eV_of_the_valence_band_top_percent": {"O 2p": 49, "Co 3d": 43, "Lu 4f": 2, "Lu 5d": 2, "Ba 5d": 1, "the rest": 3}, "shares_within_0.3_eV_of_the_conduction_band_bottom_percent": {"Co 3d": 69, "Lu 5d": 10, "O 2p": 9, "Ba 5d": 6, "the rest": 5}, "shares_of_the_highest_filled_state_percent": {"O 2p": 61, "Co 3d": 30, "Lu 4f": 3, "Lu 5d": 2, "the rest": 3}, "shares_of_the_lowest_empty_state_percent": {"Co 3d": 48, "Lu 5d": 21, "Ba 5d": 15, "O 2p": 11, "the rest": 5}}, "ground_state": {"method": "r²SCAN+U", "program": "our DFT code", "energy_above_hull_meV_per_atom": 1, "magnetic_order": "antiferromagnetic"}, "notes_on_the_results": {"notes": ["The highest energy at which Ba 5p holds most of the states is −11.22 eV, and the next band begins 5.60 eV above that.", "The remaining notes are on the crystal's structure and ground state.", "Learned potentials relaxed some other structures of this formula and put them higher, and DFT didn't calculate them, so one may still be lower.", "The electrons with a U may settle in several states, and this is the lowest that a search found in this cell."]}, "run_times": {"this_property": ["Our DFT code, r²SCAN+U single point with density of states, 2 runs (72 atoms, 3×3×3 k-mesh, 245-point k-mesh for the density of states, spin-polarised): 15 to 16 min each on 16 vCPUs (AMD EPYC).", "Of these, the runs added for the analysis of the shells (methods run: r²SCAN+U) used 4.3 vCPU-hours.", "Of these, the runs added for the analysis of the band edges (methods run: r²SCAN+U) used 3.9 vCPU-hours.", "A calculation may also rest on runs that weren't added for it."]}}